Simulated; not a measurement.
{"formula": "SrMgSn(PO4)2", "space_group": "P-1", "property": "refractive index and optical absorption", "method": {"name": "r²SCAN by independent particles, moved to HSE06's gap, without excitons, local fields, phonons or spin–orbit coupling", "program": "dft", "known_error": "In our tests on 54 crystals with direct gaps over 1.2 eV, it missed the refractive index measured below the gap by 3% on average, while Abbe numbers were about a quarter too high, and absorption near the edge was often only half the measured."}, "notes": ["Coordinates of k are in the reciprocal axes of the conventional cell.", "The remaining notes are on the crystal's structure and ground state.", "The gap in r²SCAN is typically 20 to 30% too narrow, by our tests."], "caution": "The crystal's structure or ground state is in some doubt; see the notes after the results.", "values": {"refractive_index_at_long_wavelengths": 1.72, "electronic_permittivity": 2.95, "refractive_index_at_589_nm": 1.75, "refractive_index_at_589_nm_by_polarisation": {"at 36° from b": 1.73, "at 21° from c": 1.74, "at 35° from a": 1.77}, "birefringence_at_long_wavelengths": 0.038, "birefringence_at_589_nm": 0.046, "abbe_number": 32, "onset_of_direct_absorption_at_1_per_μm_eV": 4.63, "onset_above_band_gap_eV": 0.0, "onset_of_direct_absorption_at_10_per_μm_eV": 4.65, "direct_absorption_at_589_nm_per_μm": 0, "efficiency_of_an_ideal_solar_cell_0.5_μm_thick_by_direct_absorption_percent": 0.0}, "structure": {"cell": {"a": 5.392, "b": 8.338, "c": 10.251, "alpha": 119.42, "beta": 107.34, "gamma": 87.21}, "sites": [["Sr", "2i", 0.107, 0.2461, 0.5052], ["Mg", "2i", 0.3831, 0.19, 0.8863], ["Sn", "2i", -0.0181, 0.716, 0.878], ["P", "2i", 0.1814, 0.7302, 0.246], ["P", "2i", 0.4484, 0.754, 0.7361], ["O", "2i", 0.0513, 0.2975, 0.8994], ["O", "2i", 0.1625, 0.9044, 0.3923], ["O", "2i", 0.1404, 0.567, 0.2745], ["O", "2i", 0.312, 0.2564, 0.3198], ["O", "2i", 0.3124, 0.9256, 0.7532], ["O", "2i", 0.2394, 0.5892, 0.6327], ["O", "2i", 0.4424, 0.7242, 0.2132], ["O", "2i", 0.5859, 0.7683, 0.9012]], "relaxed_in": "r²SCAN", "starting_structure": "a calculated one from the Materials Project"}, "ground_state": {"method": "r²SCAN", "program": "dft", "energy_above_hull_meV_per_atom": 46, "magnetic_order": "none"}, "notes_on_the_results": {"notes": ["Every transition is moved up by 0.66 eV, which makes the least direct gap 4.63 eV, as in HSE06. That is also its band gap.", "The transition across r²SCAN's least direct gap, at the zone-boundary point k = (0.5, 0.5, −0.5), is allowed: its Kane energy 2|p|²/m is 1.87 eV, as a mean over polarisations.", "Some polarisation reaches 1 per μm at 4.63 eV, and at 5.47 eV all of them do, a spread of 0.83 eV. The first polarisation lies at 45° from a and the last at 11° from a, 53° apart.", "Up to 12 eV, the mean ε₂, smoothed by 0.1 eV, has peaks of 1.3 at 4.8 eV, 2.9 at 6.5 eV, 1.9 at 8.3 eV and 2.3 at 10.1 eV.", "The onsets share the error of HSE06's gap. In our tests on crystals other than halides to which it gave 4 to 6 eV, HSE06 missed 14 measured band gaps by 0.4 eV on average, nearly always too narrow, and 28 edges of absorption by as much, either way.", "The remaining notes are on the crystal's structure and ground state.", "The crystal's relaxation moved far from the starting structure."]}, "run_times": {"this_property": ["HSE06 single point with band energies (26 atoms, 16 k-points, bands at 4 k-points): 34 s on 16 vCPUs (Intel Xeon).", "r²SCAN single point with independent-particle optics (26 atoms, 54 k-points, 183 bands, k·p interpolation between the k-points): 54 s on 16 vCPUs (Intel Xeon).", "r²SCAN single point with independent-particle optics (26 atoms, 54 k-points, 1 k-point for the optics, 56 empty bands): 28 s on 16 vCPUs (Intel Xeon).", "Together these used 31 vCPU-minutes."]}}